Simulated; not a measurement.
{"formula": "MnZr2Se4", "space_group": "C2/m", "property": "band gap", "method": {"name": "HSE06, without phonons or spin–orbit coupling", "program": "dft", "known_error": "In our tests HSE06 left no gap in two magnets that are measured to have one of about 1 eV or more."}, "notes": ["The calculation keeps the crystal's symmetry, so it could miss a gap that needs orbitals or charges to order, or atoms to pair.", "The remaining notes are on the crystal's structure and ground state.", "Without a U, r²SCAN can turn an insulating sulfide or selenide with moments into a metal, as r²SCAN did GaV₄S₈ in our tests, though most such metals had no gap in HSE06 either.", "r²SCAN can give a metal moments that are too large, or that the real one lacks, and can choose the wrong order."], "values": {"band_gap_eV": 0.0}, "structure": {"cell": {"a": 14.277, "b": 3.759, "c": 6.527, "beta": 117}, "sites": [["Mn", "2a", 0, 0, 0], ["Zr", "4i", 0.2517, 0, 0.2373], ["Se", "4i", 0.1175, 0, 0.7833], ["Se", "4i", 0.3765, 0, 0.7083]], "relaxed_in": "r²SCAN", "starting_structure": "a calculated one from the Alexandria database"}, "ground_state": {"method": "r²SCAN", "program": "dft", "energy_above_hull_meV_per_atom": 11, "band_gap_eV": 0.0, "magnetic_order": "antiferromagnetic"}, "run_times": {"this_property": ["HSE06 single point with band energies (14 atoms, 54 k-points, bands at 10 k-points, spin-polarised): 8.9 min on 16 vCPUs (AMD EPYC).", "HSE06 single point with band energies (14 atoms, 54 k-points, bands at 10 k-points, spin-polarised): 11 min on 32 vCPUs (AMD EPYC).", "PBEsol+U single point, 2 runs (14 atoms, 12 k-points, spin-polarised): 5 to 24 s each on 4 vCPUs.", "PBEsol+U search for the lowest filling of the orbitals (14 atoms, 12 k-points, spin-polarised, light settings): 38 s on 4 vCPUs (AMD EPYC 7R43).", "Together these used 8.2 vCPU-hours."]}}